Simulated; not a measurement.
{"formula": "CdBeTe2", "space_group": "I-42d", "property": "quasiparticle band gap", "method": {"name": "G₀W₀ from r²SCAN, without phonons or spin–orbit coupling, but for the values that name the coupling", "program": "dft", "known_error": "In our tests on 16 semiconductors with heavy atoms, none an oxide, G₀W₀ from r²SCAN missed the measured band gap by 0.2 eV on average without spin–orbit coupling, and by 0.13 with it."}, "notes": ["For the gap with spin–orbit coupling, each band edge is moved as the coupling moves it in r²SCAN.", "The DFT code gives the quasiparticle levels, and our own scripts extrapolate them in plane waves and k-points and interpolate them onto a denser mesh of k-points."], "structure": {"cell": {"a": 6.141, "c": 11.774}, "sites": [["Cd", "4a", 0, 0, 0], ["Be", "4b", 0, 0, 0.5], ["Te", "8d", 0.3002, 0.25, 0.125]], "relaxed_in": "r²SCAN+rVV10", "starting_structure": "a calculated one from the Alexandria database"}, "values": {"band_gap_eV": 3.05, "gap_type": "direct", "valence_top_at": "Γ", "conduction_bottom_at": "Γ", "least_direct_gap_eV": 3.05, "numerical_error_eV": 0.05, "quasiparticle_weight_at_valence_top": 0.79, "quasiparticle_weight_at_conduction_bottom": 0.81, "gap_between_the_same_states_in_r²SCAN_eV": 2.38, "gap_between_the_same_states_with_bare_exchange_eV": 7.9, "band_gap_with_spin_orbit_eV": 2.76, "least_direct_gap_with_spin_orbit_eV": 2.76}, "ground_state": {"method": "r²SCAN+rVV10", "program": "dft", "energy_above_hull_meV_per_atom": 18, "band_gap_eV": 2.3, "band_gap_with_spin_orbit_eV": 2.04, "magnetic_order": "none"}, "notes_on_the_results": {"notes": ["G₀W₀ starts from r²SCAN without rVV10, whose gap on this structure is 2.34 eV.", "On 64 k-points, with the screening and the empty bands cut off at 100 eV, G₀W₀'s gap is an unconverged 3.00 eV. Extrapolating the mesh, from 32 and 64 points, changes that by +0.01 eV. Extrapolating the basis, by runs with harder PAW files and cutoffs of up to 260 eV on a coarser mesh, and by a remainder that is fitted to higher cutoffs in small cells, changes it by +0.04 eV. The numerical error is about ±0.05 eV, mostly from the basis."]}, "run_times": {"this_property": ["G₀W₀@r²SCAN quasiparticle energies with their ground state, 5 runs (8 atoms): from 12 s (4 k-points, 558 bands, 100 eV screening cutoff) to 65 s (32 k-points, 558 bands, 100 eV screening cutoff) on 4 vCPUs (AMD EPYC), summing to 2.9 min.", "G₀W₀@r²SCAN quasiparticle energies with their ground state, 2 runs (8 atoms): 24 s (4 k-points, 2,170 bands, 260 eV screening cutoff) and 49 s (4×4×4 k-mesh, 558 bands, 100 eV screening cutoff) on 16 vCPUs (AMD EPYC).", "r²SCAN+rVV10 single point with band energies, 3 runs (8 atoms, 75 k-points): from 6 s (bands at 4 k-points) to 10 s (bands at 1 k-point) on 4 vCPUs (AMD EPYC), summing to 25 s.", "r²SCAN single point, 2 runs (8 atoms): 7 s (75 k-points) and 13 s (200 k-points) on 4 vCPUs (AMD EPYC).", "r²SCAN single point with band energies, 3 runs (8 atoms, 75 k-points): from 10 s (bands at 9 k-points) to 19 s (bands at 49 k-points) on 4 vCPUs (AMD EPYC), summing to 39 s.", "r²SCAN+SOC single point with band energies (8 atoms, 75 k-points, with a search for the band edges over many further k-points): 18 s on 16 vCPUs (AMD EPYC).", "r²SCAN single point with band energies (8 atoms, 75 k-points, bands at 1 k-point): 7 s on 4 vCPUs (AMD EPYC).", "Together these used 42 vCPU-minutes."]}}